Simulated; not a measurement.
{"material": "amorphous Al₁O₁.₀₉N₀.₂₇ on 4H-SiC", "family": "amorphous insulators on GaN and silicon carbide", "design": {"channel": "4H-SiC", "host": "Al", "guest": "Al", "share": 0.4, "nitrogen": 0.2}, "what": "one periodic stack of amorphous Al₁O₁.₀₉N₀.₂₇ and 4H-SiC(0001), with two interfaces", "formula": "Al50C120H24N16O63Si120", "method": "Quenched from the melt with the learned potential PET-MAD, and partly relaxed in r²SCAN with the channel's inner planes held. The barriers use this stack's line-up, HSE06 edges for the channel, and dielectric-dependent PBE0 edges for the vibrating glass. The channel is two mirrored halves, whose backs are capped with hydrogen and face each other across a gap.", "check_against_measurements": {"summary": "Barriers for holes were compared with 18 photoemission values from three groups, mostly of simple oxides on GaN. A change of insulator within one group's values was 0.63 eV off, against 1.03 eV for predicting no change, but among the metal oxides alone it was hardly better than predicting no change. Barriers for electrons failed the same check (1.6 eV off, no better than no change), and oxynitrides, the interface's own dipole and the other properties are unchecked.", "properties": {"barrier for holes": {"bar": "missed, with an error in a change of 0.63 eV, where 0.5 was allowed and predicting no change gives 1.03", "least_change_taken_as_resolved": "0.65 eV"}}, "failed": {"barrier for electrons": "an error in a change of 1.63 eV, against a bar of 0.50 and 1.60 for predicting no change"}}, "known_limit": "Against 12 measured cases on GaN and SiC, ten of this method's conduction edges were within about 0.8 eV, as often high as low. MgO's was about 3 eV too low, and that of an oxide of Al and Ti 1.5 eV too high. So a change in the barrier for electrons between insulators was no better than predicting none.", "caveats": ["By our own rule, a cell is partly crystallised if its cations' strongest Bragg peak is over half a perfect crystal's. Glassy ones have 0.15 to 0.4 of it, and some lie between.", "The hybrid's gaps of these glasses can miss those of real films by about 2 eV either way. Silica's is 9.9 eV against a measured 8.9 (Afanas'ev and Stesmans, 2000), and MgO's barriers on GaN are 2.3 eV for holes and 0.1 for electrons, against a measured 1.2 and 2.8 (Supardan and colleagues, 2019)."], "against_photoemission": "This very pair wasn't compared. In the check's Al₂O₃ on 4H-SiC, the insulator's conduction edge over the channel's valence edge is 0.82 eV below one group's measured value, and the barrier for holes is 0.71 eV above one group's measured value. Nitrogen moves the valence edge, and this design may miss by another amount.", "quench_ps": 13.8, "partly_crystallised": false, "strongest_bragg_peak_of_the_cations": 0.216, "barriers_ev": {"electrons": 0.685, "holes": 2.112}, "r2scan_gap_at_one_k_point_ev": 2.575, "largest_force_left_ev_angstrom": 0.057, "structure_from_learned_potential": {"lattice_angstrom": [[9.228, 5.328, 0.0], [-9.228, 5.328, 0.0], [0.0, 0.0, 44.68]], "sites_fractional": [["Si", 0.0017, 0.5023, 0.6139], ["Si", 0.1694, 0.8367, 0.6147], ["Si", 0.0043, 0.0017, 0.6132], ["Si", 0.1704, 0.3342, 0.6139], ["Si", 0.3337, 0.674, 0.6135], ["Si", 0.3385, 0.1706, 0.6105], ["Si", 0.4979, 0.5073, 0.6139], ["Si", 0.667, 0.8339, 0.613], ["Si", 0.5032, 0.0048, 0.6133], ["Si", 0.6704, 0.335, 0.6123], ["Si", 0.8263, 0.6605, 0.6152], ["Si", 0.8346, 0.1645, 0.6139], ["C", 0.1673, 0.6706, 0.5998], ["C", 0.3354, 0.0012, 0.5988], ["C", 0.1695, 0.1682, 0.5984], ["C", 0.3317, 0.5041, 0.5996], ["C", 0.502, 0.8376, 0.5991], ["C", 0.5038, 0.3405, 0.5995], ["C", 0.6659, 0.6681, 0.5994], ["C", 0.8358, 0.9995, 0.5996], ["C", 0.67, 0.1681, 0.5992], ["C", 0.835, 0.501, 0.5992], ["C", 0.9984, 0.8306, 0.6013], ["C", 0.0014, 0.333, 0.6006], ["Si", 0.1668, 0.6676, 0.5573], ["Si", 0.3334, 0.9995, 0.5567], ["Si", 0.1668, 0.1669, 0.5566], ["Si", 0.3328, 0.5008, 0.5572], ["Si", 0.5002, 0.8341, 0.557], ["Si", 0.5008, 0.3353, 0.5569], ["Si", 0.6665, 0.6668, 0.5571], ["Si", 0.8337, 0.9997, 0.5571], ["Si", 0.6674, 0.1667, 0.5569], ["Si", 0.8337, 0.5004, 0.5571], ["Si", 0.9994, 0.8323, 0.5579], ["Si", 0.0001, 0.3331, 0.5576], ["C", 0.1667, 0.5, 0.543], ["C", 0.3333, 0.8333, 0.543], ["C", 0.1667, 1.0, 0.543], ["C", 0.3333, 0.3333, 0.543], ["C", 0.5, 0.6667, 0.543], ["C", 0.5, 0.1667, 0.543], ["C", 0.6667, 0.5, 0.543], ["C", 0.8333, 0.8333, 0.543], ["C", 0.6667, 1.0, 0.543], ["C", 0.8333, 0.3333, 0.543], ["C", 0.0, 0.6667, 0.543], ["C", 0.0, 0.1667, 0.543], ["Si", 0.1667, 0.5, 0.5006], ["Si", 0.3333, 0.8333, 0.5006], ["Si", 0.1667, 1.0, 0.5006], ["Si", 0.3333, 0.3333, 0.5006], ["Si", 0.5, 0.6667, 0.5006], ["Si", 0.5, 0.1667, 0.5006], ["Si", 0.6667, 0.5, 0.5006], ["Si", 0.8333, 0.8333, 0.5006], ["Si", 0.6667, 1.0, 0.5006], ["Si", 0.8333, 0.3333, 0.5006], ["Si", 0.0, 0.6667, 0.5006], ["Si", 0.0, 0.1667, 0.5006], ["C", 0.1667, 0.6667, 0.4865], ["C", 0.3333, 0.0, 0.4865], ["C", 0.1667, 0.1667, 0.4865], ["C", 0.3333, 0.5, 0.4865], ["C", 0.5, 0.8333, 0.4865], ["C", 0.5, 0.3333, 0.4865], ["C", 0.6667, 0.6667, 0.4865], ["C", 0.8333, 0.0, 0.4865], ["C", 0.6667, 0.1667, 0.4865], ["C", 0.8333, 0.5, 0.4865], ["C", 0.0, 0.8333, 0.4865], ["C", 0.0, 0.3333, 0.4865], ["Si", 0.1667, 0.6667, 0.4443], ["Si", 0.3333, 0.0, 0.4443], ["Si", 0.1667, 0.1667, 0.4443], ["Si", 0.3333, 0.5, 0.4443], ["Si", 0.5, 0.8333, 0.4443], ["Si", 0.5, 0.3333, 0.4443], ["Si", 0.6667, 0.6667, 0.4443], ["Si", 0.8333, 0.0, 0.4443], ["Si", 0.6667, 0.1667, 0.4443], ["Si", 0.8333, 0.5, 0.4443], ["Si", 0.0, 0.8333, 0.4443], ["Si", 0.0, 0.3333, 0.4443], ["C", 1.0, 0.5, 0.4303], ["C", 0.1667, 0.8333, 0.4303], ["C", 0.0, 0.0, 0.4303], ["C", 0.1667, 0.3333, 0.4303], ["C", 0.3333, 0.6667, 0.4303], ["C", 0.3333, 0.1667, 0.4303], ["C", 0.5, 0.5, 0.4303], ["C", 0.6667, 0.8333, 0.4303], ["C", 0.5, 1.0, 0.4303], ["C", 0.6667, 0.3333, 0.4303], ["C", 0.8333, 0.6667, 0.4303], ["C", 0.8333, 0.1667, 0.4303], ["Si", 1.0, 0.5, 0.3879], ["Si", 0.1667, 0.8333, 0.3879], ["Si", 0.0, 0.0, 0.3879], ["Si", 0.1667, 0.3333, 0.3879], ["Si", 0.3333, 0.6667, 0.3879], ["Si", 0.3333, 0.1667, 0.3879], ["Si", 0.5, 0.5, 0.3879], ["Si", 0.6667, 0.8333, 0.3879], ["Si", 0.5, 1.0, 0.3879], ["Si", 0.6667, 0.3333, 0.3879], ["Si", 0.8333, 0.6667, 0.3879], ["Si", 0.8333, 0.1667, 0.3879], ["C", 0.1667, 0.6667, 0.3738], ["C", 0.3333, 0.0, 0.3738], ["C", 0.1667, 0.1667, 0.3738], ["C", 0.3333, 0.5, 0.3738], ["C", 0.5, 0.8333, 0.3738], ["C", 0.5, 0.3333, 0.3738], ["C", 0.6667, 0.6667, 0.3738], ["C", 0.8333, 0.0, 0.3738], ["C", 0.6667, 0.1667, 0.3738], ["C", 0.8333, 0.5, 0.3738], ["C", 0.0, 0.8333, 0.3738], ["C", 0.0, 0.3333, 0.3738], ["H", 0.1667, 0.6667, 0.3499], ["H", 0.3333, 0.0, 0.3499], ["H", 0.1667, 0.1667, 0.3499], ["H", 0.3333, 0.5, 0.3499], ["H", 0.5, 0.8333, 0.3499], ["H", 0.5, 0.3333, 0.3499], ["H", 0.6667, 0.6667, 0.3499], ["H", 0.8333, 0.0, 0.3499], ["H", 0.6667, 0.1667, 0.3499], ["H", 0.8333, 0.5, 0.3499], ["H", 0.0, 0.8333, 0.3499], ["H", 0.0, 0.3333, 0.3499], ["Si", 0.9971, 0.4991, 0.0008], ["Si", 0.1659, 0.8357, 0.0007], ["Si", 0.9975, 0.0009, 0.0009], ["Si", 0.1607, 0.3286, 0.0001], ["Si", 0.3274, 0.6627, 0.9995], ["Si", 0.3289, 0.1678, 0.0008], ["Si", 0.5003, 0.5035, 0.9978], ["Si", 0.6631, 0.8373, 0.9986], ["Si", 0.4962, 0.0044, 0.0007], ["Si", 0.6617, 0.3351, 0.0], ["Si", 0.8358, 0.6697, 0.9975], ["Si", 0.8272, 0.1644, 0.0004], ["C", 0.1644, 0.6662, 0.014], ["C", 0.3316, 0.0018, 0.0148], ["C", 0.1633, 0.166, 0.0149], ["C", 0.3315, 0.4981, 0.0129], ["C", 0.4946, 0.8335, 0.013], ["C", 0.4974, 0.3371, 0.014], ["C", 0.6673, 0.6701, 0.0119], ["C", 0.8297, 1.0, 0.0142], ["C", 0.6642, 0.1688, 0.0143], ["C", 0.8309, 0.5014, 0.0131], ["C", 0.9974, 0.8333, 0.0143], ["C", 0.9954, 0.3318, 0.0142], ["Si", 0.1666, 0.6666, 0.0564], ["Si", 0.3332, 0.0003, 0.0567], ["Si", 0.1662, 0.1666, 0.0567], ["Si", 0.3335, 0.4994, 0.0558], ["Si", 0.4989, 0.8332, 0.0559], ["Si", 0.4996, 0.3346, 0.0562], ["Si", 0.6672, 0.6675, 0.0553], ["Si", 0.8325, 0.9996, 0.0564], ["Si", 0.6664, 0.1672, 0.0565], ["Si", 0.8328, 0.5005, 0.056], ["Si", 0.9989, 0.8329, 0.0563], ["Si", 0.999, 0.3328, 0.0565], ["C", 0.1667, 0.5, 0.0703], ["C", 0.3333, 0.8333, 0.0703], ["C", 0.1667, 1.0, 0.0703], ["C", 0.3333, 0.3333, 0.0703], ["C", 0.5, 0.6667, 0.0703], ["C", 0.5, 0.1667, 0.0703], ["C", 0.6667, 0.5, 0.0703], ["C", 0.8333, 0.8333, 0.0703], ["C", 0.6667, 1.0, 0.0703], ["C", 0.8333, 0.3333, 0.0703], ["C", 0.0, 0.6667, 0.0703], ["C", 0.0, 0.1667, 0.0703], ["Si", 0.1667, 0.5, 0.1127], ["Si", 0.3333, 0.8333, 0.1127], ["Si", 0.1667, 1.0, 0.1127], ["Si", 0.3333, 0.3333, 0.1127], ["Si", 0.5, 0.6667, 0.1127], ["Si", 0.5, 0.1667, 0.1127], ["Si", 0.6667, 0.5, 0.1127], ["Si", 0.8333, 0.8333, 0.1127], ["Si", 0.6667, 1.0, 0.1127], ["Si", 0.8333, 0.3333, 0.1127], ["Si", 0.0, 0.6667, 0.1127], ["Si", 0.0, 0.1667, 0.1127], ["C", 0.1667, 0.6667, 0.1268], ["C", 0.3333, 0.0, 0.1268], ["C", 0.1667, 0.1667, 0.1268], ["C", 0.3333, 0.5, 0.1268], ["C", 0.5, 0.8333, 0.1268], ["C", 0.5, 0.3333, 0.1268], ["C", 0.6667, 0.6667, 0.1268], ["C", 0.8333, 0.0, 0.1268], ["C", 0.6667, 0.1667, 0.1268], ["C", 0.8333, 0.5, 0.1268], ["C", 0.0, 0.8333, 0.1268], ["C", 0.0, 0.3333, 0.1268], ["Si", 0.1667, 0.6667, 0.1691], ["Si", 0.3333, 0.0, 0.1691], ["Si", 0.1667, 0.1667, 0.1691], ["Si", 0.3333, 0.5, 0.1691], ["Si", 0.5, 0.8333, 0.1691], ["Si", 0.5, 0.3333, 0.1691], ["Si", 0.6667, 0.6667, 0.1691], ["Si", 0.8333, 0.0, 0.1691], ["Si", 0.6667, 0.1667, 0.1691], ["Si", 0.8333, 0.5, 0.1691], ["Si", 0.0, 0.8333, 0.1691], ["Si", 0.0, 0.3333, 0.1691], ["C", 1.0, 0.5, 0.183], ["C", 0.1667, 0.8333, 0.183], ["C", 0.0, 0.0, 0.183], ["C", 0.1667, 0.3333, 0.183], ["C", 0.3333, 0.6667, 0.183], ["C", 0.3333, 0.1667, 0.183], ["C", 0.5, 0.5, 0.183], ["C", 0.6667, 0.8333, 0.183], ["C", 0.5, 1.0, 0.183], ["C", 0.6667, 0.3333, 0.183], ["C", 0.8333, 0.6667, 0.183], ["C", 0.8333, 0.1667, 0.183], ["Si", 1.0, 0.5, 0.2254], ["Si", 0.1667, 0.8333, 0.2254], ["Si", 0.0, 0.0, 0.2254], ["Si", 0.1667, 0.3333, 0.2254], ["Si", 0.3333, 0.6667, 0.2254], ["Si", 0.3333, 0.1667, 0.2254], ["Si", 0.5, 0.5, 0.2254], ["Si", 0.6667, 0.8333, 0.2254], ["Si", 0.5, 1.0, 0.2254], ["Si", 0.6667, 0.3333, 0.2254], ["Si", 0.8333, 0.6667, 0.2254], ["Si", 0.8333, 0.1667, 0.2254], ["C", 0.1667, 0.6667, 0.2395], ["C", 0.3333, 0.0, 0.2395], ["C", 0.1667, 0.1667, 0.2395], ["C", 0.3333, 0.5, 0.2395], ["C", 0.5, 0.8333, 0.2395], ["C", 0.5, 0.3333, 0.2395], ["C", 0.6667, 0.6667, 0.2395], ["C", 0.8333, 0.0, 0.2395], ["C", 0.6667, 0.1667, 0.2395], ["C", 0.8333, 0.5, 0.2395], ["C", 0.0, 0.8333, 0.2395], ["C", 0.0, 0.3333, 0.2395], ["H", 0.1667, 0.6667, 0.2635], ["H", 0.3333, 0.0, 0.2635], ["H", 0.1667, 0.1667, 0.2635], ["H", 0.3333, 0.5, 0.2635], ["H", 0.5, 0.8333, 0.2635], ["H", 0.5, 0.3333, 0.2635], ["H", 0.6667, 0.6667, 0.2635], ["H", 0.8333, 0.0, 0.2635], ["H", 0.6667, 0.1667, 0.2635], ["H", 0.8333, 0.5, 0.2635], ["H", 0.0, 0.8333, 0.2635], ["H", 0.0, 0.3333, 0.2635], ["Al", 0.1958, 0.0299, 0.6684], ["O", 0.1498, 0.6524, 0.8165], ["Al", 0.7828, 0.5312, 0.8691], ["O", 0.098, 0.4538, 0.8625], ["Al", 0.0144, 0.274, 0.7318], ["N", 0.4114, 0.6997, 0.755], ["O", 0.3006, 0.847, 0.8693], ["O", 0.4091, 0.3237, 0.8462], ["O", 0.0258, 0.3562, 0.9193], ["O", 0.0877, 0.6419, 0.9166], ["O", 0.9273, 0.0749, 0.9125], ["O", 0.03, 0.0195, 0.6501], ["Al", 0.5141, 0.5211, 0.8265], ["O", 0.476, 0.8249, 0.9213], ["O", 0.1324, 0.0042, 0.8525], ["Al", 0.458, 0.6544, 0.9335], ["Al", 0.8871, 0.9555, 0.7294], ["Al", 0.9793, 0.201, 0.942], ["O", 0.6261, 0.1799, 0.7018], ["Al", 0.9143, 0.5544, 0.9359], ["N", 0.0037, 0.8726, 0.7293], ["O", 0.7699, 0.6227, 0.7601], ["O", 0.4869, 0.2027, 0.909], ["O", 0.3173, 0.1045, 0.7534], ["O", 0.9202, 0.7712, 0.8064], ["Al", 0.0239, 0.8632, 0.9477], ["O", 0.8331, 0.1402, 0.6506], ["Al", 0.1526, 0.3847, 0.8908], ["O", 0.9674, 0.6943, 0.8629], ["O", 0.334, 0.1667, 0.9647], ["O", 0.9746, 0.1174, 0.7535], ["N", 0.1568, 0.4245, 0.7534], ["Al", 0.2295, 0.3745, 0.7858], ["Al", 0.0254, 0.5071, 0.6875], ["O", 0.6042, 0.688, 0.8038], ["O", 0.0255, 0.628, 0.7609], ["Al", 0.9753, 0.1257, 0.7937], ["N", 0.1807, 0.1704, 0.6969], ["O", 0.6452, 0.3331, 0.9634], ["N", 0.6109, 0.8698, 0.8644], ["Al", 0.0534, 0.7243, 0.7948], ["O", 0.4823, 0.5228, 0.6505], ["O", 0.4477, 0.133, 0.8081], ["O", 0.349, 0.1685, 0.6476], ["Al", 0.9209, 0.6723, 0.7337], ["O", 0.8268, 0.9577, 0.8046], ["O", 0.5808, 0.4259, 0.8044], ["Al", 0.0216, 0.1746, 0.6741], ["O", 0.8545, 0.0356, 0.6976], ["O", 0.3137, 0.639, 0.9626], ["N", 0.8645, 0.8947, 0.8706], ["Al", 0.1227, 0.776, 0.8893], ["O", 0.1775, 0.32, 0.6505], ["Al", 0.5516, 0.8555, 0.7371], ["O", 0.647, 0.849, 0.9622], ["O", 0.1513, 0.2241, 0.8784], ["Al", 0.7911, 0.0397, 0.8826], ["O", 0.6119, 0.6615, 0.9125], ["Al", 0.2865, 0.579, 0.7282], ["Al", 0.6616, 0.2649, 0.8955], ["Al", 0.1608, 0.4987, 0.828], ["O", 0.8349, 0.143, 0.8489], ["O", 0.0036, 0.5104, 0.6496], ["Al", 0.9574, 0.8445, 0.8438], ["O", 0.0005, 0.4984, 0.9636], ["Al", 0.4454, 0.6991, 0.7935], ["Al", 0.989, 0.4423, 0.7718], ["O", 0.2948, 0.5272, 0.9127], ["Al", 0.3007, 0.8322, 0.8283], ["O", 0.8438, 0.4293, 0.7971], ["O", 0.6645, 0.3257, 0.6492], ["N", 0.8523, 0.6731, 0.9573], ["O", 0.6181, 0.3061, 0.75], ["Al", 0.6897, 0.9869, 0.6746], ["O", 0.1958, 0.6532, 0.7024], ["Al", 0.7666, 0.7744, 0.7828], ["Al", 0.5054, 0.177, 0.672], ["Al", 0.7097, 0.4781, 0.6746], ["O", 0.0847, 0.9039, 0.9098], ["O", 0.0183, 0.3326, 0.6947], ["O", 0.8761, 0.3092, 0.7453], ["Al", 0.4768, 0.1207, 0.7312], ["O", 0.3438, 0.6972, 0.6503], ["Al", 0.3319, 0.8357, 0.6825], ["Al", 0.7519, 0.3292, 0.7232], ["O", 0.5155, 0.5253, 0.9602], ["Al", 0.686, 0.9708, 0.8276], ["O", 0.6565, 0.5921, 0.8563], ["O", 0.7065, 0.1316, 0.8039], ["Al", 0.0366, 0.0241, 0.8893], ["N", 0.52, 0.849, 0.696], ["O", 0.0167, 0.3338, 0.8049], ["O", 0.2089, 0.898, 0.8025], ["Al", 0.1889, 0.0337, 0.7235], ["O", 0.5183, 0.3554, 0.6883], ["N", 0.3324, 0.516, 0.8138], ["Al", 0.2232, 0.1955, 0.8452], ["O", 0.3703, 0.5257, 0.6987], ["O", 0.1371, 0.313, 0.9641], ["Al", 0.5423, 0.2888, 0.8317], ["Al", 0.6782, 0.7493, 0.8769], ["O", 0.7933, 0.63, 0.6509], ["O", 0.8162, 0.1466, 0.9631], ["Al", 0.1558, 0.5304, 0.9374], ["Al", 0.4915, 0.9083, 0.8869], ["O", 0.1878, 0.8609, 0.6518], ["Al", 0.3469, 0.3603, 0.6812], ["N", 0.8543, 0.5108, 0.7048], ["N", 0.6638, 0.0894, 0.9038], ["N", 0.7586, 0.4764, 0.9095], ["Al", 0.7033, 0.448, 0.7768], ["O", 0.509, 0.032, 0.9632], ["O", 0.5127, 0.0221, 0.6504], ["N", 0.4737, 0.871, 0.8118], ["O", 0.159, 0.8411, 0.9647], ["N", 0.3333, 0.0146, 0.6983], ["Al", 0.6251, 0.9856, 0.9411], ["Al", 0.6706, 0.5606, 0.9352], ["Al", 0.2728, 0.0819, 0.7914], ["Al", 0.8187, 0.2825, 0.8276], ["O", 0.5277, 0.0086, 0.7517], ["O", 0.6531, 0.8294, 0.6501], ["N", 0.1753, 0.1867, 0.8026], ["Al", 0.4779, 0.6776, 0.6721], ["Al", 0.5313, 0.0371, 0.7904], ["O", 0.9988, 0.0001, 0.9641], ["Al", 0.4838, 0.1815, 0.9467], ["O", 0.7214, 0.8548, 0.749], ["N", 0.7072, 0.3351, 0.8539]]}, "structure_after_r2scan": {"lattice_angstrom": [[9.228, 5.328, 0.0], [-9.228, 5.328, 0.0], [0.0, 0.0, 44.68]], "sites_fractional": [["Si", 0.0026, 0.5009, 0.614], ["Si", 0.1695, 0.8353, 0.6145], ["Si", 0.0051, 0.0005, 0.6132], ["Si", 0.171, 0.3329, 0.6139], ["Si", 0.3347, 0.6727, 0.6135], ["Si", 0.339, 0.1692, 0.6106], ["Si", 0.4986, 0.5052, 0.6136], ["Si", 0.668, 0.8324, 0.6128], ["Si", 0.5029, 0.0027, 0.6132], ["Si", 0.6711, 0.3332, 0.6122], ["Si", 0.8268, 0.6589, 0.6154], ["Si", 0.835, 0.1629, 0.6141], ["C", 0.168, 0.6693, 0.5999], ["C", 0.3354, 0.0, 0.5987], ["C", 0.1703, 0.1672, 0.5984], ["C", 0.3323, 0.5029, 0.5996], ["C", 0.5027, 0.8362, 0.5991], ["C", 0.5043, 0.3387, 0.5995], ["C", 0.6667, 0.6666, 0.5994], ["C", 0.8365, 0.9984, 0.5996], ["C", 0.6701, 0.1664, 0.5993], ["C", 0.8358, 0.4996, 0.5993], ["C", 0.9984, 0.8294, 0.6014], ["C", 0.0018, 0.3318, 0.6007], ["Si", 0.1669, 0.6674, 0.5574], ["Si", 0.3334, 0.9992, 0.5567], ["Si", 0.167, 0.1667, 0.5567], ["Si", 0.3327, 0.5005, 0.5572], ["Si", 0.5003, 0.834, 0.557], ["Si", 0.5009, 0.335, 0.5569], ["Si", 0.6666, 0.6666, 0.5572], ["Si", 0.8339, 0.9995, 0.5572], ["Si", 0.6676, 0.1665, 0.557], ["Si", 0.8338, 0.5001, 0.5572], ["Si", 0.9993, 0.8319, 0.5579], ["Si", 0.0001, 0.3328, 0.5577], ["C", 0.1667, 0.5, 0.543], ["C", 0.3333, 0.8333, 0.543], ["C", 0.1667, 1.0, 0.543], ["C", 0.3333, 0.3333, 0.543], ["C", 0.5, 0.6667, 0.543], ["C", 0.5, 0.1667, 0.543], ["C", 0.6667, 0.5, 0.543], ["C", 0.8333, 0.8333, 0.543], ["C", 0.6667, 1.0, 0.543], ["C", 0.8333, 0.3333, 0.543], ["C", 0.0, 0.6667, 0.543], ["C", 0.0, 0.1667, 0.543], ["Si", 0.1667, 0.5, 0.5006], ["Si", 0.3333, 0.8333, 0.5006], ["Si", 0.1667, 1.0, 0.5006], ["Si", 0.3333, 0.3333, 0.5006], ["Si", 0.5, 0.6667, 0.5006], ["Si", 0.5, 0.1667, 0.5006], ["Si", 0.6667, 0.5, 0.5006], ["Si", 0.8333, 0.8333, 0.5006], ["Si", 0.6667, 1.0, 0.5006], ["Si", 0.8333, 0.3333, 0.5006], ["Si", 0.0, 0.6667, 0.5006], ["Si", 0.0, 0.1667, 0.5006], ["C", 0.1667, 0.6667, 0.4865], ["C", 0.3333, 0.0, 0.4865], ["C", 0.1667, 0.1667, 0.4865], ["C", 0.3333, 0.5, 0.4865], ["C", 0.5, 0.8333, 0.4865], ["C", 0.5, 0.3333, 0.4865], ["C", 0.6667, 0.6667, 0.4865], ["C", 0.8333, 0.0, 0.4865], ["C", 0.6667, 0.1667, 0.4865], ["C", 0.8333, 0.5, 0.4865], ["C", 0.0, 0.8333, 0.4865], ["C", 0.0, 0.3333, 0.4865], ["Si", 0.1667, 0.6667, 0.4443], ["Si", 0.3333, 0.0, 0.4443], ["Si", 0.1667, 0.1667, 0.4443], ["Si", 0.3333, 0.5, 0.4443], ["Si", 0.5, 0.8333, 0.4443], ["Si", 0.5, 0.3333, 0.4443], ["Si", 0.6667, 0.6667, 0.4443], ["Si", 0.8333, 0.0, 0.4443], ["Si", 0.6667, 0.1667, 0.4443], ["Si", 0.8333, 0.5, 0.4443], ["Si", 0.0, 0.8333, 0.4443], ["Si", 0.0, 0.3333, 0.4443], ["C", 1.0, 0.5, 0.4303], ["C", 0.1667, 0.8333, 0.4303], ["C", 0.0, 0.0, 0.4303], ["C", 0.1667, 0.3333, 0.4303], ["C", 0.3333, 0.6667, 0.4303], ["C", 0.3333, 0.1667, 0.4303], ["C", 0.5, 0.5, 0.4303], ["C", 0.6667, 0.8333, 0.4303], ["C", 0.5, 1.0, 0.4303], ["C", 0.6667, 0.3333, 0.4303], ["C", 0.8333, 0.6667, 0.4303], ["C", 0.8333, 0.1667, 0.4303], ["Si", 1.0, 0.5, 0.3879], ["Si", 0.1667, 0.8333, 0.3879], ["Si", 0.0, 0.0, 0.3879], ["Si", 0.1667, 0.3333, 0.3879], ["Si", 0.3333, 0.6667, 0.3879], ["Si", 0.3333, 0.1667, 0.3879], ["Si", 0.5, 0.5, 0.3879], ["Si", 0.6667, 0.8333, 0.3879], ["Si", 0.5, 1.0, 0.3879], ["Si", 0.6667, 0.3333, 0.3879], ["Si", 0.8333, 0.6667, 0.3879], ["Si", 0.8333, 0.1667, 0.3879], ["C", 0.1667, 0.6667, 0.3738], ["C", 0.3333, 0.0, 0.3738], ["C", 0.1667, 0.1667, 0.3738], ["C", 0.3333, 0.5, 0.3738], ["C", 0.5, 0.8333, 0.3738], ["C", 0.5, 0.3333, 0.3738], ["C", 0.6667, 0.6667, 0.3738], ["C", 0.8333, 0.0, 0.3738], ["C", 0.6667, 0.1667, 0.3738], ["C", 0.8333, 0.5, 0.3738], ["C", 0.0, 0.8333, 0.3738], ["C", 0.0, 0.3333, 0.3738], ["H", 0.1667, 0.6667, 0.3499], ["H", 0.3333, 0.0, 0.3499], ["H", 0.1667, 0.1667, 0.3499], ["H", 0.3333, 0.5, 0.3499], ["H", 0.5, 0.8333, 0.3499], ["H", 0.5, 0.3333, 0.3499], ["H", 0.6667, 0.6667, 0.3499], ["H", 0.8333, 0.0, 0.3499], ["H", 0.6667, 0.1667, 0.3499], ["H", 0.8333, 0.5, 0.3499], ["H", 0.0, 0.8333, 0.3499], ["H", 0.0, 0.3333, 0.3499], ["Si", 0.9975, 0.4976, 0.001], ["Si", 0.1664, 0.8344, 0.0008], ["Si", 0.9981, 0.9996, 0.0009], ["Si", 0.161, 0.3279, 0.0003], ["Si", 0.3277, 0.6614, 0.9997], ["Si", 0.3294, 0.1667, 0.0006], ["Si", 0.5005, 0.5023, 0.9981], ["Si", 0.6632, 0.8355, 0.9988], ["Si", 0.4966, 0.0027, 0.0007], ["Si", 0.6617, 0.3332, 0.0001], ["Si", 0.8361, 0.6679, 0.9976], ["Si", 0.8279, 0.1632, 0.0004], ["C", 0.1646, 0.6651, 0.014], ["C", 0.332, 0.0006, 0.0147], ["C", 0.1638, 0.1651, 0.0147], ["C", 0.3317, 0.497, 0.0131], ["C", 0.4948, 0.8322, 0.013], ["C", 0.4975, 0.3359, 0.014], ["C", 0.6678, 0.669, 0.0119], ["C", 0.8303, 0.9987, 0.0141], ["C", 0.6646, 0.1674, 0.0142], ["C", 0.831, 0.4997, 0.013], ["C", 0.9978, 0.8322, 0.0143], ["C", 0.9957, 0.3309, 0.0143], ["Si", 0.1666, 0.6665, 0.0563], ["Si", 0.3332, 0.0, 0.0566], ["Si", 0.1664, 0.1664, 0.0565], ["Si", 0.3334, 0.499, 0.0558], ["Si", 0.4987, 0.833, 0.0559], ["Si", 0.4994, 0.3343, 0.0561], ["Si", 0.6675, 0.6673, 0.0553], ["Si", 0.8326, 0.9994, 0.0563], ["Si", 0.6665, 0.167, 0.0564], ["Si", 0.8327, 0.5002, 0.0559], ["Si", 0.9989, 0.8327, 0.0563], ["Si", 0.9989, 0.3325, 0.0564], ["C", 0.1667, 0.5, 0.0703], ["C", 0.3333, 0.8333, 0.0703], ["C", 0.1667, 1.0, 0.0703], ["C", 0.3333, 0.3333, 0.0703], ["C", 0.5, 0.6667, 0.0703], ["C", 0.5, 0.1667, 0.0703], ["C", 0.6667, 0.5, 0.0703], ["C", 0.8333, 0.8333, 0.0703], ["C", 0.6667, 1.0, 0.0703], ["C", 0.8333, 0.3333, 0.0703], ["C", 0.0, 0.6667, 0.0703], ["C", 0.0, 0.1667, 0.0703], ["Si", 0.1667, 0.5, 0.1127], ["Si", 0.3333, 0.8333, 0.1127], ["Si", 0.1667, 1.0, 0.1127], ["Si", 0.3333, 0.3333, 0.1127], ["Si", 0.5, 0.6667, 0.1127], ["Si", 0.5, 0.1667, 0.1127], ["Si", 0.6667, 0.5, 0.1127], ["Si", 0.8333, 0.8333, 0.1127], ["Si", 0.6667, 1.0, 0.1127], ["Si", 0.8333, 0.3333, 0.1127], ["Si", 0.0, 0.6667, 0.1127], ["Si", 0.0, 0.1667, 0.1127], ["C", 0.1667, 0.6667, 0.1268], ["C", 0.3333, 0.0, 0.1268], ["C", 0.1667, 0.1667, 0.1268], ["C", 0.3333, 0.5, 0.1268], ["C", 0.5, 0.8333, 0.1268], ["C", 0.5, 0.3333, 0.1268], ["C", 0.6667, 0.6667, 0.1268], ["C", 0.8333, 0.0, 0.1268], ["C", 0.6667, 0.1667, 0.1268], ["C", 0.8333, 0.5, 0.1268], ["C", 0.0, 0.8333, 0.1268], ["C", 0.0, 0.3333, 0.1268], ["Si", 0.1667, 0.6667, 0.1691], ["Si", 0.3333, 0.0, 0.1691], ["Si", 0.1667, 0.1667, 0.1691], ["Si", 0.3333, 0.5, 0.1691], ["Si", 0.5, 0.8333, 0.1691], ["Si", 0.5, 0.3333, 0.1691], ["Si", 0.6667, 0.6667, 0.1691], ["Si", 0.8333, 0.0, 0.1691], ["Si", 0.6667, 0.1667, 0.1691], ["Si", 0.8333, 0.5, 0.1691], ["Si", 0.0, 0.8333, 0.1691], ["Si", 0.0, 0.3333, 0.1691], ["C", 1.0, 0.5, 0.183], ["C", 0.1667, 0.8333, 0.183], ["C", 0.0, 0.0, 0.183], ["C", 0.1667, 0.3333, 0.183], ["C", 0.3333, 0.6667, 0.183], ["C", 0.3333, 0.1667, 0.183], ["C", 0.5, 0.5, 0.183], ["C", 0.6667, 0.8333, 0.183], ["C", 0.5, 1.0, 0.183], ["C", 0.6667, 0.3333, 0.183], ["C", 0.8333, 0.6667, 0.183], ["C", 0.8333, 0.1667, 0.183], ["Si", 1.0, 0.5, 0.2254], ["Si", 0.1667, 0.8333, 0.2254], ["Si", 0.0, 0.0, 0.2254], ["Si", 0.1667, 0.3333, 0.2254], ["Si", 0.3333, 0.6667, 0.2254], ["Si", 0.3333, 0.1667, 0.2254], ["Si", 0.5, 0.5, 0.2254], ["Si", 0.6667, 0.8333, 0.2254], ["Si", 0.5, 1.0, 0.2254], ["Si", 0.6667, 0.3333, 0.2254], ["Si", 0.8333, 0.6667, 0.2254], ["Si", 0.8333, 0.1667, 0.2254], ["C", 0.1667, 0.6667, 0.2395], ["C", 0.3333, 0.0, 0.2395], ["C", 0.1667, 0.1667, 0.2395], ["C", 0.3333, 0.5, 0.2395], ["C", 0.5, 0.8333, 0.2395], ["C", 0.5, 0.3333, 0.2395], ["C", 0.6667, 0.6667, 0.2395], ["C", 0.8333, 0.0, 0.2395], ["C", 0.6667, 0.1667, 0.2395], ["C", 0.8333, 0.5, 0.2395], ["C", 0.0, 0.8333, 0.2395], ["C", 0.0, 0.3333, 0.2395], ["H", 0.1667, 0.6667, 0.2635], ["H", 0.3333, 0.0, 0.2635], ["H", 0.1667, 0.1667, 0.2635], ["H", 0.3333, 0.5, 0.2635], ["H", 0.5, 0.8333, 0.2635], ["H", 0.5, 0.3333, 0.2635], ["H", 0.6667, 0.6667, 0.2635], ["H", 0.8333, 0.0, 0.2635], ["H", 0.6667, 0.1667, 0.2635], ["H", 0.8333, 0.5, 0.2635], ["H", 0.0, 0.8333, 0.2635], ["H", 0.0, 0.3333, 0.2635], ["Al", 0.1976, 0.0269, 0.6683], ["O", 0.156, 0.6473, 0.8167], ["Al", 0.7872, 0.5258, 0.8694], ["O", 0.1044, 0.4487, 0.8626], ["Al", 0.0195, 0.2693, 0.7316], ["N", 0.4179, 0.6936, 0.7547], ["O", 0.306, 0.8435, 0.8691], ["O", 0.4143, 0.3184, 0.846], ["O", 0.0264, 0.3513, 0.919], ["O", 0.0915, 0.6377, 0.9167], ["O", 0.9335, 0.0722, 0.9123], ["O", 0.0323, 0.0185, 0.6501], ["Al", 0.5194, 0.5146, 0.8262], ["O", 0.4764, 0.8192, 0.9212], ["O", 0.1361, 0.9994, 0.8525], ["Al", 0.4604, 0.6503, 0.934], ["Al", 0.894, 0.9516, 0.7293], ["Al", 0.9801, 0.1968, 0.942], ["O", 0.6303, 0.1761, 0.7015], ["Al", 0.9178, 0.5523, 0.936], ["N", 0.0106, 0.8683, 0.7292], ["O", 0.7769, 0.6169, 0.7602], ["O", 0.4911, 0.197, 0.9089], ["O", 0.3236, 0.0995, 0.7533], ["O", 0.9253, 0.7651, 0.8066], ["Al", 0.0249, 0.8603, 0.9477], ["O", 0.8342, 0.1373, 0.6508], ["Al", 0.1562, 0.3789, 0.8912], ["O", 0.9721, 0.689, 0.8632], ["O", 0.3352, 0.1654, 0.9646], ["O", 0.9808, 0.1131, 0.7535], ["N", 0.1619, 0.4207, 0.7532], ["Al", 0.2321, 0.3683, 0.7857], ["Al", 0.0304, 0.5044, 0.6873], ["O", 0.6093, 0.681, 0.8034], ["O", 0.0309, 0.6217, 0.761], ["Al", 0.9809, 0.1187, 0.7938], ["N", 0.1851, 0.1671, 0.697], ["O", 0.6442, 0.3303, 0.9635], ["N", 0.6153, 0.865, 0.864], ["Al", 0.0584, 0.7181, 0.7949], ["O", 0.4828, 0.5186, 0.6504], ["O", 0.4527, 0.1262, 0.8084], ["O", 0.3509, 0.1676, 0.6478], ["Al", 0.9273, 0.6675, 0.7336], ["O", 0.8314, 0.9513, 0.8043], ["O", 0.5878, 0.4196, 0.8045], ["Al", 0.0256, 0.1724, 0.6739], ["O", 0.86, 0.0322, 0.6978], ["O", 0.3145, 0.636, 0.9628], ["N", 0.8684, 0.8895, 0.8709], ["Al", 0.1278, 0.7717, 0.8894], ["O", 0.1793, 0.3177, 0.6505], ["Al", 0.5575, 0.8499, 0.7369], ["O", 0.6461, 0.8452, 0.9624], ["O", 0.1581, 0.22, 0.8787], ["Al", 0.7962, 0.0329, 0.8825], ["O", 0.6138, 0.657, 0.9123], ["Al", 0.2906, 0.5753, 0.728], ["Al", 0.6664, 0.2589, 0.8959], ["Al", 0.1672, 0.4937, 0.8281], ["O", 0.8418, 0.1379, 0.8488], ["O", 0.006, 0.5078, 0.6497], ["Al", 0.9614, 0.8386, 0.844], ["O", 0.0017, 0.4953, 0.9637], ["Al", 0.4512, 0.6931, 0.7933], ["Al", 0.995, 0.4361, 0.7719], ["O", 0.2969, 0.5197, 0.9134], ["Al", 0.3065, 0.8275, 0.828], ["O", 0.8503, 0.4222, 0.7974], ["O", 0.667, 0.3222, 0.6492], ["N", 0.8537, 0.6702, 0.9572], ["O", 0.6244, 0.3008, 0.7501], ["Al", 0.6956, 0.9828, 0.6747], ["O", 0.2005, 0.6502, 0.7022], ["Al", 0.7722, 0.7681, 0.7826], ["Al", 0.5081, 0.1741, 0.6719], ["Al", 0.7136, 0.4746, 0.6745], ["O", 0.0889, 0.8995, 0.9099], ["O", 0.0221, 0.3297, 0.6948], ["O", 0.8807, 0.3032, 0.7453], ["Al", 0.4825, 0.1149, 0.7311], ["O", 0.3476, 0.6968, 0.6504], ["Al", 0.3399, 0.8362, 0.6815], ["Al", 0.7575, 0.3238, 0.723], ["O", 0.5171, 0.5247, 0.9603], ["Al", 0.6918, 0.9657, 0.8275], ["O", 0.662, 0.5871, 0.8561], ["O", 0.7104, 0.1257, 0.8044], ["Al", 0.0413, 0.0195, 0.8892], ["N", 0.5251, 0.8456, 0.696], ["O", 0.0263, 0.3284, 0.8045], ["O", 0.2135, 0.8922, 0.8023], ["Al", 0.1953, 0.0302, 0.7234], ["O", 0.5225, 0.3528, 0.6883], ["N", 0.3383, 0.5097, 0.8138], ["Al", 0.2285, 0.1906, 0.8453], ["O", 0.3733, 0.5223, 0.6985], ["O", 0.1364, 0.3131, 0.9642], ["Al", 0.5477, 0.2828, 0.8319], ["Al", 0.6815, 0.7437, 0.8767], ["O", 0.7942, 0.627, 0.6511], ["O", 0.8177, 0.1445, 0.9631], ["Al", 0.1571, 0.5234, 0.9379], ["Al", 0.4971, 0.9036, 0.8868], ["O", 0.1886, 0.8595, 0.6517], ["Al", 0.3512, 0.3578, 0.6807], ["N", 0.8587, 0.5062, 0.7047], ["N", 0.6684, 0.0828, 0.9038], ["N", 0.7619, 0.4722, 0.9097], ["Al", 0.7105, 0.4422, 0.777], ["O", 0.5094, 0.029, 0.9632], ["O", 0.5092, 0.0169, 0.6504], ["N", 0.4792, 0.8647, 0.8117], ["O", 0.1593, 0.8388, 0.9649], ["N", 0.3389, 0.0119, 0.6981], ["Al", 0.6248, 0.9809, 0.9412], ["Al", 0.6725, 0.5567, 0.9353], ["Al", 0.2782, 0.0765, 0.7914], ["Al", 0.8229, 0.2763, 0.828], ["O", 0.5342, 0.0033, 0.7516], ["O", 0.6561, 0.8268, 0.6499], ["N", 0.1808, 0.1806, 0.8025], ["Al", 0.481, 0.6742, 0.6719], ["Al", 0.5366, 0.0312, 0.7903], ["O", 0.9997, 0.9973, 0.9641], ["Al", 0.4845, 0.1786, 0.9467], ["O", 0.7279, 0.8489, 0.7487], ["N", 0.7125, 0.3292, 0.8544]]}, "definitions": "The barrier for holes is the channel's valence edge less the insulator's, and that for electrons is the insulator's conduction edge less the channel's. By our own rule, the glass's valence edge passes over one filled level for every 20 anions, which in oxides usually puts it 0.2 to 0.7 eV under the highest, and with nitrogen can put it further. Its conduction edge passes over up to as many empty levels that are spread over fewer than ten atoms.", "run_times": ["r²SCAN and HSE06 on the channel's crystal (8 atoms): 8 s on 16 vCPUs (Intel Xeon).", "melt, quench and vibrations of the glass with PET-MAD, 6 runs (130 atoms): 1,934 to 3,005 s each on 4 vCPUs (AMD EPYC).", "r²SCAN relaxation of the glass in the DFT code, 6 runs (130 atoms): 76 to 394 s each on 16 vCPUs (AMD EPYC, Intel Xeon).", "levels of the glass in the DFT code, once with HSE06 and twice with dielectric-dependent PBE0, 6 runs (130 atoms): 138 to 437 s each on 16 vCPUs (AMD EPYC, Intel Xeon).", "melt and quench of the insulator on the channel with PET-MAD, 10 runs (297 atoms): 1,316 to 2,734 s each on 16 vCPUs (AMD EPYC).", "r²SCAN relaxation of the stack in the DFT code, 10 runs (393 atoms): 137 to 563 s each on 16 vCPUs (AMD EPYC, Intel Xeon)."]}